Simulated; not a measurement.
{"formula": "AgIn3Sn2", "space_group": "Cmmm", "property": "Mössbauer parameters", "of": {"nucleus": "119Sn"}, "method": {"name": "r²SCAN", "program": "dft", "known_error": "In our tests its isomer shifts missed 27 measured ones by 0.12 mm/s on average, and its splittings were typically a quarter off, and too large for tin(II)."}, "notes": ["The parameters are for atoms at rest. Velocities are for the γ ray of 23.87 keV. The splitting has the sign of eQVzz, for the excited level's tabulated quadrupole moment Q of −132 mb (Stone, IAEA, INDC(NDS)-0833, 2021).", "The isomer shift is against CaSnO₃ or SnO₂, from the density at the nucleus by a straight line that is fitted to the measured shifts of 27 sites. How well it ranks similar crystals hasn't been tested.", "Spin–orbit coupling is left out, which can move the gradients at and beside In and Sn. In our tests it moved some heavy elements' by next to nothing, and Bi's in Bi₂Se₃ by over half.", "The remaining notes are on the crystal's structure and ground state.", "r²SCAN puts grey tin, the reference for Sn, about 0.1 eV per atom too far below white tin, the metal (against the real difference in Mehl et al., arXiv:2010.07168). So a metal's formation energy can be about 0.1 eV too high for each Sn atom, as our fit to measured intermetallics also finds, with a wide scatter. That changes its energy above the hull only where elemental Sn is a competing phase."], "structure": {"cell": {"a": 5.319, "b": 17.003, "c": 3.36}, "sites": [["Ag", "2a", 0, 0, 0], ["In", "2c", 0.5, 0, 0.5], ["In", "4i", 0, 0.3138, 0], ["Sn", "4j", 0, 0.1406, 0.5]], "relaxed_in": "r²SCAN", "starting_structure": "a calculated one from the Alexandria database"}, "values": {"sites": {"Sn": {"isomer_shift_mm_per_s": 2.72, "quadrupole_splitting_mm_per_s": 0.45, "Vzz_1e21_V_per_m2": -5.43, "asymmetry": 0.08, "Vzz_axis": "along b"}}}, "ground_state": {"method": "r²SCAN", "program": "dft", "energy_above_hull_meV_per_atom": 135, "magnetic_order": "none"}, "notes_on_the_results": {"notes": ["At Sn, a coarser mesh of k-points changes the quadrupole splitting by 0.03 mm/s.", "By Löwdin's projections, Sn's valence shell holds 1.59 s and 2.46 p electrons, of which the p orbital along the axis of Vzz holds 0.90 electrons, and the two across it 0.78 each on average. These counts move charge from anions to cations, so they compare only between sites with like neighbours, and to about 0.03 electron. In our tests an imbalance of under 0.2 electron followed the gradient poorly. In a few test crystals an s electron was worth about +3.6 mm/s of shift, and a p electron −0.4."]}, "run_times": {"this_property": ["r²SCAN single point with electric field gradients, 2 runs (6 atoms): 9 s (1,296 k-points) and 17 s (2,592 k-points) on 16 vCPUs (AMD EPYC).", "r²SCAN single point (6 atoms, 540 k-points): 24 s on 4 vCPUs (AMD EPYC).", "Together these used 8.5 vCPU-minutes."]}}